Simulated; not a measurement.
{"formula": "Sr3Ca4Sn3N2", "space_group": "Cmmm", "property": "orbital make-up of the electronic states", "method": {"name": "r²SCAN, with Löwdin's projections of the states", "program": "our DFT code", "known_error": "In our tests on 61 crystals, our DFT code and VASP agreed within 0.05 eV on a centre and 1 point on a share nine times in ten, but another choice of orbitals often changes a share by 10 to 60% of itself, and typically moves a centre by 0.1 eV, or by 0.3 for an early metal's d and 0.7 for a metal's p."}, "notes": ["Our DFT code projects the states on free atoms' orbitals, made orthogonal by Löwdin's method, and our own script averages over energy, so counts and shares are approximate.", "A shell's centre is the mean energy of the middle 80% of its filled states, over all its element's atoms, and its marks are the means around their 10% and 90% points. Its count includes its share of the bonds, so a formally empty shell has one too.", "What a shell has below the lowest energy that is counted, as in the 2s bands of N, O and F, is left out, so its count can be short.", "Energies are from the Fermi level, and states are counted down to −12 eV, or −17 for Sn 5s. A shell may have gaps between its marks, so its centre is a mean and needn't be a level. Weight in a distant band can pull a mark far out, and the centre too.", "Densities of states are of both spins, and are converged to about 5%, except beside narrow peaks and in dips. Those at the Fermi level are averaged over about 0.1 eV, so beside a steep edge they take in its tail.", "The rest of the states lies in shells that aren't named, such as most elements' outer s, or in no orbital, as between the atoms. Most metals' empty p shells aren't projected on, so their neighbours' counts and shares take in part of that weight.", "The empty d shells of Sr and Ca are projected on for the shares, and not for the counts.", "The d shells of Sr and Ca are wide enough to take in part of the neighbours' states, so their weight at the Fermi level can be too high.", "These states are calculated without spin–orbit coupling, which would split Sn 5p."], "caution": "The crystal's structure or ground state is in some doubt; see the notes after the results.", "structure": {"cell": {"a": 4.875, "b": 24.703, "c": 5.211}, "sites": [["Sr", "2a", 0, 0, 0], ["Sr", "4j", 0, 0.1003, 0.5], ["Ca", "4i", 0, 0.1999, 0], ["Ca", "4i", 0, 0.3984, 0], ["Sn", "2c", 0.5, 0, 0.5], ["Sn", "4j", 0, 0.289, 0.5], ["N", "4i", 0, 0.1091, 0]], "relaxed_in": "r²SCAN", "starting_structure": "a calculated one from the Open Quantum Materials Database"}, "values": {"filled_shells": {"Sn 5s": {"electrons_per_atom": 1.7, "centre_eV": -7.15, "lower_mark_eV": -9.0, "upper_mark_eV": -5.1}, "Sn 5p": {"electrons_per_atom": 3.8, "centre_eV": -1.84, "lower_mark_eV": -3.8, "upper_mark_eV": -0.7}, "N 2p": {"electrons_per_atom": 4.9, "centre_eV": -2.02, "lower_mark_eV": -2.9, "upper_mark_eV": -1.4}}, "states_at_the_fermi_level_per_eV_per_atom": 0.11, "mean_states_per_eV_per_atom_in_ranges_from_the_fermi_level": {"−1.5 to 0 eV": 0.44, "−0.3 to 0 eV": 0.1, "0 to 0.3 eV": 0.1, "0 to 1.5 eV": 0.29}, "shares_at_the_fermi_level_percent": {"Sn 5p": 51, "Ca 3d": 17, "Sr 4d": 15, "Sn 5s": 7, "N 2p": 4, "the rest": 7}, "states_at_the_fermi_level_per_eV_per_atom_of_its_element": {"Sr 4d": 0.067, "Ca 3d": 0.056, "Sn 5s": 0.032, "Sn 5p": 0.23, "N 2p": 0.028}}, "ground_state": {"method": "r²SCAN", "program": "our DFT code", "energy_above_hull_meV_per_atom": 11, "magnetic_order": "none"}, "notes_on_the_results": {"notes": ["Within 1.5 eV of the Fermi level the density of states, per eV and atom and averaged over about 0.1 eV, is highest (1.32) at the lower end of that range. Within 1.5 eV of the Fermi level it is lowest (0.088) at −0.10 eV.", "The remaining notes are on the crystal's structure and ground state.", "The ground state's bands, in r²SCAN, touch or overlap only slightly, and that functional can close a real gap."]}, "run_times": {"this_property": ["Our DFT code, r²SCAN single point with density of states, 2 runs (12 atoms, 448 k-points, 2,548-point k-mesh for the density of states): 59 to 66 s each on 16 vCPUs (AMD EPYC).", "Of these, the runs added for the analysis of the shells (methods run: r²SCAN) used 16 vCPU-minutes.", "Of these, the runs added for the analysis of the Fermi level (methods run: r²SCAN) used 18 vCPU-minutes.", "A calculation may also rest on runs that weren't added for it."]}}